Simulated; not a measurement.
{"formula": "Sc2CoGaSe", "space_group": "P4/nmm", "property": "altermagnetism and spin splitting", "method": {"name": "r²SCAN", "program": "dft", "known_error": "Its classing of a given order agreed with a second analysis for all 137 antiferromagnets in our tests, so it is as sure as the calculated order and structure."}, "notes": ["In the calculated order, spins are opposed in all of the Co–Co pairs at 2.79 Å and in none at 3.94 Å. The real crystal's pattern can be another.", "The remaining notes are on the crystal's structure and ground state.", "r²SCAN can give a metal moments that are too large, or that the real one lacks, and can choose the wrong order."], "values": {"is_altermagnet": false, "largest_spin_moment_within_a_sphere_μB": 1.1}, "structure": {"origin_choice": 2, "cell": {"a": 3.942, "c": 11.632}, "sites": [["Sc", "2c", 0.25, 0.25, 0.1576], ["Sc", "2c", 0.25, 0.25, 0.6289], ["Co", "2a", 0.75, 0.25, 0], ["Ga", "2c", 0.25, 0.25, 0.8772], ["Se", "2c", 0.25, 0.25, 0.3921]], "relaxed_in": "r²SCAN", "starting_structure": "a calculated one from the Alexandria database"}, "ground_state": {"method": "r²SCAN", "program": "dft", "energy_above_hull_meV_per_atom": 18, "magnetic_order": "antiferromagnetic"}, "notes_on_the_results": {"notes": ["It isn't an altermagnet, since a translation takes one spin's atoms to the other's, which makes the two spins' bands the same at every k-point. None of the orders that were searched is one."]}}